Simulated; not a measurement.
{"fragment": "CCHCHCHCC", "formula": "C6H3", "face": "β-Mo₂N(001)", "about": "Part of a network of reactions for the thermal atomic layer deposition of Mo2N on itself. The slab was cut from the crystal at rev-vdW-DF2's lattice (a = 4.244, c = 7.987 Å), and is 10.3 Å thick, with its lowest 67% of atoms held and Mo and N outermost. In rev-vdW-DF2 it had the lowest surface energy of 12 endings with the film's own formula, of 8 low-index faces that aren't polar, each in its smallest cell. In rev-vdW-DF2's tests of this slab with Cl, CO and an adatom, a finer k-mesh than the energies' moved an energy of adsorption by up to 0.03 eV (1.3%), a wider cell (where the site was the same) by 0.01 eV (0.4%), and more held layers by 0.01 eV (0.6%), where the percentages are of those energies' mean size. In rev-vdW-DF2 3.5% of the bulk crystal's phonon modes are imaginary, down to 125i cm⁻¹, so it may distort, though this slab didn't. By that functional's static energies this ending would take up more N wherever the film is stable, so a lone fragment here binds to a face that would probably be partly covered. Vibrations are taken on a rigid slab, so by the reduced mass the stretch of a bond to one of its N, other than H's, can be a quarter or more too low. The film is taken to be this form of the crystal, though it may grow in another, or be amorphous.", "method": "Plane-wave PAW DFT. rev-vdW-DF2 made the structures and vibrations, from starts that learned potentials proposed, and r²SCAN+rVV10, optB88-vdW and RPBE are single points on those structures. optB88-vdW is close kin to rev-vdW-DF2, so their agreement shows little, and RPBE has no dispersion, so it binds large fragments too weakly. A star marks what is adsorbed. Each fragment is alone in its cell on a clean face, where a film that grows is crowded and rough. Energies are electronic, with no zero-point energy unless they say so. The slab is Mo72N36, with its lowest 72 atoms held, in a cell of 1.08 nm² by 27.5 Å, with a dipole correction. Its k-mesh is 2×2 shifted for structures and 3×3 shifted for energies, which are extrapolated from a Gaussian smearing of 0.2 eV. Each energy had a search for lower electronic states. rev-vdW-DF2's also tested for a magnet, and the other methods have spin only where it found one. Free molecules and solids were relaxed in rev-vdW-DF2 too, in cells and meshes of their own, and each method has one cutoff for them and the slab. Atoms count as bonded within 1.22 times the sum of their covalent radii plus 0.1 Å, and hollows of different stacking aren't told apart. Wavenumbers are with the slab held still, so by the reduced mass the stretch of a bond to one of its atoms is too low, by up to about half where that atom is much the lighter.", "search": "The learned potential PET-MAD relaxed 112 starts, which were made by docking it at random sites. It then tried 96 changes to the lowest. Another learned potential relaxed 144 more starts. DFT relaxed 4 of the proposed structures.", "known_errors": ["Against 9 binding energies of H, O and small molecules on Ru, Rh and Ir, derived from measurements, the mean absolute error was 0.33 eV (29% of the mean size) in rev-vdW-DF2, 0.49 (43%) in r²SCAN+rVV10, 0.33 (29%) in optB88-vdW and 0.29 (25%) in RPBE. In rev-vdW-DF2, all of them were too strong. RPBE's error is mostly that of NH₃ and two alkanes, which it binds too weakly or not at all. In rev-vdW-DF2, 7 differences between them of over 0.2 eV (0.61 on average) were 25% off, and 100% had the right sign. So rev-vdW-DF2 missed our pass mark (0.2 eV and 25%, with differences under 50% off and 85% right in sign). Trends between faces are barely tested. No measured case had a halogen, a precursor or a large ligand, or was on Mo or a compound.", "A random 75 early fragments were searched again, about three times as hard and from another seed. In rev-vdW-DF2 that found a state over 0.1 eV lower (3% of a mean formation energy) in 6 of them, by at most 0.8 eV. The larger ones among them had had about 50 to 65 starts on PET-MAD, where later ones have 112."], "first_starts_that_became_something_else_on_PET-MAD": {"cyclo[CCCCHCHCH]*": 1, "cyclo[C(C)CCHCHCH]*": 1, "CCHCCHCC* + H*": 1, "CHCCHCHCC*": 1, "others": 1}, "formation_energy_eV": {"reaction": "6 CH4(g) → CCHCHCHCC* + 10.5 H2(g)", "rev-vdW-DF2": 5.75, "r²SCAN+rVV10": 6.63, "optB88-vdW": 5.79, "RPBE": 7.77, "range": "2.02 eV, 31% of their mean size (0.88 eV without RPBE)", "signs": "agree"}, "in_rev-vdW-DF2": {"bonded": "C to 4 Mo (×2); C to 1 Mo (×2)", "bonds_to_the_slab_Å": {"C1–Mo(s)": [2.22, 2.29, 2.29, 2.34], "C2–Mo(s)": [2.12], "C7–Mo(s)": [2.5], "C9–Mo(s)": [2.19, 2.21, 2.22, 2.41]}, "own_bonds_Å": {"C1–C2": 1.37, "C2–C3": 1.39, "C3–H4": 1.1, "C3–C5": 1.4, "C5–H6": 1.09, "C5–C7": 1.42, "C7–H8": 1.1, "C7–C9": 1.44}, "bader_charge_e": -2.02, "bader_charges_e": {"C1": -0.77, "C2": -0.34, "C3": 0.02, "H4": 0.03, "C5": -0.02, "H6": 0.02, "C7": -0.14, "H8": 0.01, "C9": -0.83}, "work_function_eV": {"clean": 4.15, "with_it": 4.07}, "d_band_centre_of_the_bonded_atoms_when_clean_eV": -0.31, "largest_move_of_a_slab_atom_Å": 0.2, "wavenumbers_cm-1": "83 156 215 272 324 342 369 407 443 467 529 548 723 780 799 895 925 995 1131 1208 1323 1361 1431 1542 2966 3019 3052", "poses_and_their_eV_above_it_on_the_structures_mesh": [["C to 4 Mo (×2); C to 1 Mo (×2)", 0.0], ["C to 4 Mo (×2); C to 2 Mo; C to 1 Mo", 0.02], ["C to 4 Mo (×2); C to 2 Mo; C to 1 Mo (×2)", 0.25]], "structure_Å": "C1 0.00 0.00 0.80; C2 0.48 1.03 1.58; C3 0.41 1.85 2.69; H4 -0.29 1.62 3.51; C5 1.19 3.01 2.82; H6 1.01 3.62 3.71; C7 2.27 3.45 2.00; H8 2.86 4.26 2.46; C9 2.76 2.85 0.79; Mo(s) -1.51 -1.45 -0.23; Mo(s) 1.42 1.44 -0.27; Mo(s) -1.53 1.34 -0.24; Mo(s) 1.26 -1.49 -0.25; Mo(s) 1.52 4.36 -0.21; Mo(s) 4.33 4.35 -0.26; Mo(s) 4.26 1.58 -0.23"}, "run_times": ["a search for a fragment's poses with the learned potential PET-MAD (117 atoms): 1,141 s on 16 vCPUs (AMD EPYC).", "relaxations with a learned potential, and not DFT (117 atoms): 31 s on one shared H100.", "rev-vdW-DF2 relaxation of a slab, 5 runs (108 to 117 atoms): 56 to 265 s each on 16 vCPUs (AMD EPYC, Intel Xeon).", "rev-vdW-DF2 single point on a slab, with a search for lower electronic states, 4 runs (108 to 117 atoms): 31 to 1,487 s each on 16 vCPUs (AMD EPYC, Intel Xeon).", "r²SCAN+rVV10 single point on a slab, with a search for lower electronic states, 2 runs (108 to 117 atoms): 227 to 265 s each on 16 vCPUs (AMD EPYC).", "optB88-vdW single point on a slab, with a search for lower electronic states, 2 runs (108 to 117 atoms): 95 to 133 s each on 16 vCPUs (AMD EPYC, Intel Xeon).", "RPBE single point on a slab, with a search for lower electronic states, 2 runs (108 to 117 atoms): 122 to 144 s each on 16 vCPUs (Intel Xeon).", "rev-vdW-DF2 force constants of an adsorbate by finite differences in the DFT code, 2 runs (117 atoms): 1,199 to 1,235 s each on 16 vCPUs (Intel Xeon)."]}